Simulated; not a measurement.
{"formula": "VCr3", "space_group": "Cmcm", "property": "optical response and colour of a metal", "method": {"name": "r²SCAN", "program": "dft", "known_error": "In our tests on 21 metals, its reflectance near 633 nm missed the measured one by 4 percentage points in the median, but by 19 to 28 in copper, TiN and AuAl₂, and in an earlier test by 38 in VN."}, "notes": ["The spectrum is that of independent particles, without local fields or spin–orbit coupling. The free electrons' damping isn't calculated, but taken as 0.1 eV. The transitions between bands are smeared by 0.1 eV, and their lifetimes, which would smooth peaks and dips, are left out.", "A reflectance is a flat surface's at normal incidence, and the colour is that of its mirror reflection in daylight. They and ε are means over polarisations. The film is free-standing and has that mean ε, and the sunlight is AM1.5G. The sphere is far smaller than the wavelength, and a value for a range is a mean over photon energy.", "These are the figures of the magnetic order that is given, and can change much with that order. The plasma energy and colour can be far off if the moments are false.", "The lowest plasmon is taken as the first energy at which ε₁ rises through zero with an ε₂ under 2, or under 5 if that zero is sharp. The strongest peak of energy loss can lie far higher. Over 8 eV ε₁ often grazes zero, so the plasmon can be many eV wide, and another zero could have counted. Its energy hasn't been tested against measurement.", "The remaining notes are on the crystal's structure and ground state.", "r²SCAN puts the magnetic metals Cr, Fe and Co too low in energy beside many of their compounds, so one that has been made can seem unstable, most of all where that element is among its competing phases.", "r²SCAN can give a metal moments that are too large, or that the real one lacks, and can choose the wrong order."], "values": {"unscreened_plasma_energy_of_free_electrons_eV": 4.53, "least_unscreened_plasma_energy_over_polarisations_eV": 4.34, "polarisation_of_plasmon_and_onset": "along a", "lowest_plasmon_eV": 10.07, "interband_onset_eV": null, "reflectance_percent": {"450 nm": 56, "550 nm": 57, "633 nm": 57, "650 nm": 56}, "permittivity_at_633_nm": {"ε1": 24, "ε2": 33}, "interband_ε2": {"0.5 eV": 37, "0.75 eV": 12, "1 eV": 8.8, "1.25 eV": 7.3, "1.5 eV": 11, "2 eV": 34, "3 eV": 29, "5 eV": 11}, "colour_CIELAB": {"L*": 80, "a*": 1, "b*": 1, "C*": 1}, "sunlight_absorbed_by_an_opaque_piece_percent": 46, "daylight_through_a_10_nm_film_percent": 13, "width_of_hyperbolic_range_eV": 0.0, "absorption_of_a_small_sphere_in_water_um2_per_um3": {"400 to 700 nm": 7.2, "700 to 1350 nm": 4.7}, "mean_interband_ε2_from_800_to_2500_nm": 13}, "structure": {"cell": {"a": 5.925, "b": 8.338, "c": 4.168}, "sites": [["V", "4c", 0, 0.1224, 0.25], ["Cr", "4c", 0, 0.6251, 0.25], ["Cr", "8g", 0.2491, 0.375, 0.25]], "relaxed_in": "r²SCAN", "starting_structure": "a calculated one from the Open Quantum Materials Database"}, "ground_state": {"method": "r²SCAN", "program": "dft", "energy_above_hull_meV_per_atom": 27, "magnetic_order": "ferrimagnetic"}, "notes_on_the_results": {"notes": ["The free electrons' plasma energy is 4.53 eV (4.8 along a, 4.3 along b and 4.4 along c). The plasmon is given for light polarised along a, where the crystal conducts best. That polarisation's ε₁ first rises through zero at 1.00 eV, but with an ε₂ of 9.0 that is too damped to count as a plasmon. The lowest zero that is sharp, or has little loss, is the plasmon at 10.07 eV.", "Up to 8 eV, the mean ε₂ of the transitions between bands has local peaks of 35 at 2.1 eV and 4.1 at 7.6 eV. For light polarised along a, the ε₂ of the transitions between bands is already over 1 at 0.3 eV, the lowest energy that is looked at, so no onset is given. A clear window, in which it stays under 1 just above the plasmon, is looked for only where the plasmon lies under 5 eV.", "Between 0.5 and 5 eV, a small sphere of it in water absorbs with its most prominent peak at 0.99 eV, where its cross-section for each volume is 10 μm² per μm³ and ε is −4.1 + 8.7i for the polarisation that absorbs most. By 5 eV that cross-section has risen further, to 31. The sphere's plasmon needs ε₁ near −3.5 and a small ε₂.", "From 3.54 eV to 3.67 eV, ε₁ is negative for one polarisation and positive for another. But to count as hyperbolic it has to be larger in size than ε₂ in both, and no such range is 0.05 eV wide. Within that stretch it comes nearest at 3.61 eV, where ε is −1.1 + 27i along a, 1.1 + 26i along b and 0.09 + 27i along c."]}, "run_times": {"this_property": ["r²SCAN single point with independent-particle optics (8 atoms, 864 k-points, 432-point k-mesh for the optics, 130 bands, k·p interpolation between the k-points, spin-polarised): 76 s on 16 vCPUs (AMD EPYC)."]}}